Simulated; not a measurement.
{"formula": "MgSn3Br2Cl6", "space_group": "C2/m", "property": "spin–orbit splittings at the band edges", "method": {"name": "r²SCAN with spin–orbit coupling", "program": "dft", "known_error": "In our tests on 11 semiconductors with no atom heavier than tellurium, r²SCAN's split-off energies were typically 5% under the measured ones (in Carrier and Wei, arXiv:cond-mat/0403409), while its gaps are usually too narrow, and its spin splittings have had only one test against measurement (Sakano et al., arXiv:1205.3005)."}, "notes": ["The bands, and so the gap, were made self-consistent with spin–orbit coupling, with no atom moved.", "The crystal has an inversion, which with time reversal keeps every level twofold, so no band's spins are split.", "Coordinates of k are in the reciprocal axes of the conventional cell.", "The remaining notes are on the crystal's structure and ground state.", "The gap of a halide in r²SCAN+rVV10 is typically 25 to 35% too narrow, by our tests."], "structure": {"cell": {"a": 14.217, "b": 7.871, "c": 6.203, "beta": 92.76}, "sites": [["Mg", "2a", 0, 0, 0], ["Sn", "2d", 0, 0.5, 0.5], ["Sn", "4e", 0.25, 0.25, 0], ["Br", "4i", 0.3152, 0, 0.6866], ["Cl", "4i", 0.1485, 0, 0.2284], ["Cl", "8j", 0.072, 0.2318, 0.7716]], "relaxed_in": "r²SCAN+rVV10", "starting_structure": "a calculated one from the Alexandria database"}, "values": {"r²SCAN_gap_without_the_coupling_eV": 2.35, "r²SCAN_gap_with_the_coupling_eV": 2.31, "valence_top_at": "zone-boundary point k = (0.5, 0.5, 0)", "conduction_bottom_at": "Γ", "valence_spin_splitting_meV": 0, "valence_spin_splitting_coefficient_α_eV_Å": 0, "conduction_spin_splitting_meV": 0, "conduction_spin_splitting_coefficient_α_eV_Å": 0}, "ground_state": {"method": "r²SCAN+rVV10", "program": "dft", "energy_above_hull_meV_per_atom": 85, "magnetic_order": "none"}, "notes_on_the_results": {"notes": ["Without the coupling, neither edge is a threefold level that lies clear of the other bands, so no split-off energy is given."]}, "run_times": {"this_property": ["r²SCAN single point, 2 runs (12 atoms): 18 s (30 k-points) and 24 s (120 k-points) on 4 vCPUs (Intel Xeon).", "r²SCAN single point with band energies (12 atoms, 30 k-points, bands at 68 k-points): 9 s on 16 vCPUs (Intel Xeon).", "r²SCAN single point with band energies (12 atoms, 30 k-points, bands at 12 k-points): 11 s on 4 vCPUs (Intel Xeon).", "r²SCAN+SOC single point with band energies (12 atoms, 30 k-points, with a search for the band edges over many further k-points): 28 s on 16 vCPUs (Intel Xeon).", "Together these used 13 vCPU-minutes."]}}